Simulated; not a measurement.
{"formula": "MgZn2Se3", "space_group": "Cc", "property": "surface energy and band edges", "of": {"face": "(0 1 0)", "terminations": ["Zn2Se2, with MgZnSe2 at 2.02 Å beneath it as cut", "MgZnSe2, with MgZnSe2 at 2.08 Å beneath it as cut"]}, "method": {"name": "r²SCAN on a slab, with HSE06 for the band edges that are marked so", "program": "dft", "known_error": "In our tests on ten faces, ionisation energies were on average 0.4 eV off in HSE06 and 0.8 in r²SCAN, and up to 1.1 and 1.7 too low (MgO), and seven faces' affinities 0.3 and 0.4 eV off on average, and up to 0.9 and 1.2; the surface energy is untested."}, "notes": ["The cut breaks 6.4 Zn–Se (2.45 to 2.46 Å) and 2.1 Mg–Se (2.57 Å) bonds per nm², for the two new faces together.", "The slab's two sides differ, so its energy and stress are their means, and any pair of numbers is in the order of the terminations.", "The slab is bare and stoichiometric. A learned potential (PET-OMat) chose its cut and starting positions, from which r²SCAN relaxed it, with its middle held. A reconstruction may have been missed.", "The remaining notes are on the crystal's structure and ground state.", "The gap in r²SCAN is typically 20 to 30% too narrow, by our tests."], "structure": {"cell": {"a": 7.051, "b": 12.238, "c": 7.042, "beta": 109.34}, "sites": [["Mg", "4a", 0, 0.0856, 0], ["Zn", "4a", 0.0007, 0.2527, 0.5005], ["Zn", "4a", 0.0019, 0.4172, 0.0005], ["Se", "4a", 0.37, 0.411, 0.1162], ["Se", "4a", 0.3714, 0.2432, 0.629], ["Se", "4a", 0.3861, 0.0824, 0.1296]], "relaxed_in": "r²SCAN", "starting_structure": "a calculated one from the Alexandria database", "slab": {"atoms": 36, "thickness_A": 18.4, "surface_cell": {"a": 7.04, "b": 7.05, "gamma": 109.3}}}, "values": {"mean_surface_energy_J_per_m2": 0.45, "ionisation_energy_eV": [6.25, 6.06], "electron_affinity_eV": [3.94, 3.75], "ionisation_energy_hse06_eV": [6.59, 6.41], "electron_affinity_hse06_eV": [3.8, 3.62], "mean_tensile_surface_stress_averaged_over_directions_N_per_m": 0.2, "outer_atoms_move_out_from_slab_middle_A": [{"Se": 0.14, "Zn": -0.48}, {"Se": 0.14, "Zn": -0.48, "Mg": -0.41}]}, "ground_state": {"method": "r²SCAN", "program": "dft", "energy_above_hull_meV_per_atom": 13, "magnetic_order": "none"}, "notes_on_the_results": {"notes": ["Another cut of this face gives 0.48 J/m²."]}, "run_times": {"this_property": ["The learned potential PET-OMat, first guess at the structure, which DFT may not use (12 atoms): 12 s on 4 vCPUs (AMD EPYC).", "The learned potential PET-OMat, screening and relaxations of candidate slabs, 3 runs (at most 128 atoms): from 36 s (1 face) to 2.5 min (15 faces) on 16 vCPUs, summing to 4.0 min.", "r²SCAN single point, 10 runs (cell with vacuum): from 19 s (36 atoms, 9 k-points) to 1.8 min (108 atoms, 6 k-points) on 16 vCPUs, summing to 7.8 min.", "r²SCAN single point, 2 runs (24 atoms, 4 k-points, cell with vacuum): 14 to 30 s each on 4 vCPUs.", "r²SCAN single point, 5 runs: from 11 s (12 atoms, 48 k-points) to 89 s (24 atoms, 9 k-points, cell with vacuum) on 4 vCPUs, summing to 3.2 min.", "r²SCAN single point (72 atoms, 6 k-points, cell with vacuum): 57 s on 16 vCPUs (AMD EPYC).", "r²SCAN relaxation in a fixed cell, 2 runs (24 atoms, 9 k-points, cell with vacuum, 4 steps): 39 s to 1.9 min each on 4 vCPUs.", "r²SCAN relaxation in a fixed cell (72 atoms, 3 k-points, cell with vacuum, 4 steps): 37 s on 16 vCPUs (AMD EPYC).", "r²SCAN relaxation in a fixed cell, 5 runs (cell with vacuum): from 18 s (36 atoms, 9 k-points, 4 steps) to 2.1 min (108 atoms, 3 k-points, 4 steps) on 16 vCPUs (AMD EPYC), summing to 4.9 min.", "r²SCAN single point with band energies, 4 runs (cell with vacuum): from 50 s (36 atoms, 9 k-points, bands at 20 k-points) to 3.2 min (108 atoms, 6 k-points, bands at 11 k-points) on 16 vCPUs, summing to 7.3 min.", "r²SCAN single point with band energies, 2 runs (12 atoms, bands at 1 k-point): 18 s (36 k-points) and 18 s (3×3×3 k-mesh) on 4 vCPUs (Intel Xeon).", "HSE06 single point, 5 runs: from 13 s (12 atoms, 36 k-points) to 5.4 min (72 atoms, 2 k-points, cell with vacuum) on 16 vCPUs, summing to 7.7 min.", "Together these used 9.4 vCPU-hours.", "These runs were for 4 cuts of its faces together."]}}